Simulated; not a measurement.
{"formula": "Th2O(PO4)2", "space_group": "Cmce", "property": "effective masses", "method": {"name": "r²SCAN without spin–orbit coupling or phonons, as the bare bands' conductivity masses, averaged over each edge's carriers at 300 K", "program": "The DFT code and BoltzTraP2 26.3.1"}, "notes": ["A carrier's mass is the harmonic mean over directions.", "The distance to the next band is the least at one k-point, among the states within 0.1 eV of the edge.", "A density-of-states mass gives the effective density of states at 300 K, and can lie under the conductivity mass where a band isn't parabolic.", "In reality an actinide's 5f bands are much changed by spin–orbit coupling and by correlation, which are left out, so the figures for any edge that is made of them are only a rough guide.", "The remaining notes are on the crystal's structure and ground state.", "The gap in r²SCAN is typically 20 to 30% too narrow, by our tests."], "caution": "Some of these results are doubtful; see the notes after them.", "structure": {"cell": {"a": 7.219, "b": 9.266, "c": 12.915}, "sites": [["Th", "8f", 0, 0.2072, 0.0725], ["P", "8f", 0, 0.1104, 0.3595], ["O", "4a", 0, 0, 0], ["O", "8f", 0, 0.0519, 0.6236], ["O", "8f", 0, 0.1462, 0.2448], ["O", "16g", 0.167, 0.1822, 0.416]], "relaxed_in": "r²SCAN", "starting_structure": "a calculated one from the Materials Project"}, "values": {"electron_mass_mₑ": 4.2, "electron_masses_by_direction_mₑ": {"along a": 2.3, "along c": 4.3, "along b": 19}, "electron_density_of_states_mass_mₑ": 3.8, "effective_density_of_conduction_states_at_300_K_per_cm3": 1.8e+20, "conduction_bottom_at": "Γ", "distance_to_the_next_conduction_band_eV": 0.0, "hole_mass_mₑ": 3.9, "hole_masses_by_direction_mₑ": {"along b": 2.0, "along c": 5.1, "along a": 13}, "hole_density_of_states_mass_mₑ": 4.8, "effective_density_of_valence_states_at_300_K_per_cm3": 2.6e+20, "valence_top_at": "Γ", "distance_to_the_next_valence_band_eV": 0.0}, "ground_state": {"method": "r²SCAN", "program": "dft", "energy_above_hull_meV_per_atom": 9, "magnetic_order": "none"}, "notes_on_the_results": {"on_the_method": {"known_error": "We have no test on bands as narrow as its electrons' and holes', whose masses depend strongly on the functional, and whose real carriers often hop as small polarons."}}, "run_times": {"this_property": ["r²SCAN single point with band energies, 5 runs (26 atoms, 24 k-points): from 12 s (bands at 32 k-points) to 55 s (bands at 320 k-points) on 16 vCPUs (AMD EPYC), summing to 2.9 min.", "r²SCAN single point with band energies (26 atoms, 24 k-points, bands at 4 k-points): 11 s on 4 vCPUs (AMD EPYC).", "BoltzTraP2, band interpolation and Boltzmann transport (26 atoms, 20 bands, 362 irreducible k-points): 23 s on 4 vCPUs (AMD EPYC).", "Together these used 48 vCPU-minutes."]}}